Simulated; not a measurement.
{"formula": "LaCu2InSn", "space_group": "P4/nmm", "property": "orbital make-up of the electronic states", "method": {"name": "r²SCAN, with Löwdin's projections of the states", "program": "our DFT code", "known_error": "In our tests on 61 crystals, our DFT code and VASP agreed within 0.05 eV on a centre and 1 point on a share nine times in ten, but another choice of orbitals often changes a share by 10 to 60% of itself, and typically moves a centre by 0.1 eV, or by 0.3 for an early metal's d and 0.7 for a metal's p."}, "notes": ["Our DFT code projects the states on free atoms' orbitals, made orthogonal by Löwdin's method, and our own script averages over energy, so counts and shares are approximate.", "A shell's centre is the mean energy of the middle 80% of its filled states, over all its element's atoms, and its marks are the means around their 10% and 90% points. Its count includes its share of the bonds, so a formally empty shell has one too.", "Energies are from the Fermi level, and states are counted down to −12 eV, or −17 for La 5d, In 5s, In 5p, Sn 5s and Sn 5p. A shell may have gaps between its marks, so its centre is a mean and needn't be a level. Weight in a distant band can pull a mark far out, and the centre too.", "Densities of states are of both spins, and are converged to about 5%, except beside narrow peaks and in dips. Those at the Fermi level are averaged over about 0.1 eV, so beside a steep edge they take in its tail.", "The rest of the states lies in shells that aren't named, such as most elements' outer s, or in no orbital, as between the atoms. Most metals' empty p shells aren't projected on, so their neighbours' counts and shares take in part of that weight.", "The d shell of La is wide enough to take in part of the neighbours' states, so its weight in the filled states and at the Fermi level can be too high.", "The f shell of La is empty in the free atom, so its count is mixed in from other states, and its weight in the filled states and at the Fermi level depends much on the projection.", "These states are calculated without spin–orbit coupling, which would split In 5p and Sn 5p."], "structure": {"origin_choice": 2, "cell": {"a": 4.46, "c": 10.744}, "sites": [["La", "2c", 0.25, 0.25, 0.2374], ["Cu", "2a", 0.75, 0.25, 0], ["Cu", "2c", 0.25, 0.25, 0.6363], ["In", "2b", 0.75, 0.25, 0.5], ["Sn", "2c", 0.25, 0.25, 0.8731]], "relaxed_in": "r²SCAN", "starting_structure": "a calculated one from the Open Quantum Materials Database"}, "values": {"filled_shells": {"La 5d": {"electrons_per_atom": 2.2, "centre_eV": -2.07, "lower_mark_eV": -6.4, "upper_mark_eV": -0.3}, "La 4f": {"electrons_per_atom": 0.1, "centre_eV": -1.59, "lower_mark_eV": -4.3, "upper_mark_eV": -0.2}, "Cu 3d": {"electrons_per_atom": 9.7, "centre_eV": -3.14, "lower_mark_eV": -3.8, "upper_mark_eV": -2.4}, "In 5s": {"electrons_per_atom": 1.2, "centre_eV": -5.66, "lower_mark_eV": -8.3, "upper_mark_eV": -1.8}, "In 5p": {"electrons_per_atom": 2.3, "centre_eV": -2.63, "lower_mark_eV": -6.7, "upper_mark_eV": -0.5}, "Sn 5s": {"electrons_per_atom": 1.4, "centre_eV": -7.67, "lower_mark_eV": -9.0, "upper_mark_eV": -3.0}, "Sn 5p": {"electrons_per_atom": 3.2, "centre_eV": -2.59, "lower_mark_eV": -4.7, "upper_mark_eV": -0.6}}, "states_at_the_fermi_level_per_eV_per_atom": 0.4, "mean_states_per_eV_per_atom_in_ranges_from_the_fermi_level": {"−1.5 to 0 eV": 0.58, "−0.3 to 0 eV": 0.45, "0 to 0.3 eV": 0.36, "0 to 1.5 eV": 0.29}, "shares_at_the_fermi_level_percent": {"La 5d": 37, "In 5p": 19, "Sn 5p": 18, "Cu 3d": 11, "La 4f": 4, "In 5s": 2, "Sn 5s": 1, "the rest": 8}, "states_at_the_fermi_level_per_eV_per_atom_of_its_element": {"La 5d": 0.74, "La 4f": 0.084, "Cu 3d": 0.11, "In 5s": 0.038, "In 5p": 0.38, "Sn 5s": 0.024, "Sn 5p": 0.37}}, "ground_state": {"method": "r²SCAN", "program": "our DFT code", "energy_above_hull_meV_per_atom": 0, "magnetic_order": "none"}, "notes_on_the_results": {"notes": ["Within 1.5 eV of the Fermi level the density of states, per eV and atom and averaged over about 0.1 eV, is highest (0.78) at −0.85 eV. Within 1.5 eV of the Fermi level it is lowest (0.20) at +1.35 eV."]}, "run_times": {"this_property": ["Our DFT code, r²SCAN single point with density of states (10 atoms, 256 k-points, 1,350-point k-mesh for the density of states): 24 s on 16 vCPUs (AMD EPYC)."]}}